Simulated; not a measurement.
{"formula": "CaCoTeO5", "space_group": "C2/c", "property": "refractive index and optical absorption", "method": {"name": "r²SCAN+U by independent particles, moved to HSE06's gap, without excitons, local fields, phonons or spin–orbit coupling", "program": "dft", "known_error": "We have no test on magnets, and in our tests on 54 other crystals with direct gaps over 1.2 eV, it missed the refractive index measured below the gap by 3% on average."}, "notes": ["In a magnet one shift for all transitions is crude, and those within an ion's own shell, which colour many such crystals, are missing. If p, d or f levels of Te form a band edge, spin–orbit coupling mixes them, which can brighten a weak or forbidden transition, though not one that parity forbids, and can shrink the spread between polarisations.", "The onsets share the error of HSE06's gap. In our tests on 44 magnetic insulators of 3d metals, HSE06 missed the measured gap, mostly an edge of absorption, by 0.7 eV on average, and was usually too wide.", "The remaining notes are on the crystal's structure and ground state.", "In our tests on oxides, the gap in r²SCAN with a U missed measured ones by 0.5 eV on average, and was about as often too wide as too narrow.", "r²SCAN+U can choose the wrong magnetic order, or give one to a crystal that really has none."], "values": {"refractive_index_at_long_wavelengths": 1.9, "electronic_permittivity": 3.6, "refractive_index_at_589_nm": 1.94, "refractive_index_at_589_nm_by_polarisation": {"at 9° from c": 1.91, "nearly perpendicular to the bc plane": 1.95, "along b": 1.97}, "birefringence_at_long_wavelengths": 0.055, "birefringence_at_589_nm": 0.061, "abbe_number": 25, "onset_of_direct_absorption_at_1_per_μm_eV": 3.56, "onset_above_band_gap_eV": 0.83, "onset_of_direct_absorption_at_10_per_μm_eV": 4.36, "direct_absorption_at_589_nm_per_μm": 0, "efficiency_of_an_ideal_solar_cell_0.5_μm_thick_by_direct_absorption_percent": 1.6}, "structure": {"cell": {"a": 6.667, "b": 9.292, "c": 7.41, "beta": 114.43}, "sites": [["Ca", "4e", 0, 0.33, 0.25], ["Co", "4e", 0, 0.6884, 0.25], ["Te", "4a", 0, 0, 0], ["O", "4e", 0, 0.0708, 0.25], ["O", "8f", 0.097, 0.193, 0.5868], ["O", "8f", 0.198, 0.4559, 0.9195]], "relaxed_in": "r²SCAN+U (U = 2.3 eV on Co)", "starting_structure": "a calculated one from the Alexandria database"}, "ground_state": {"method": "r²SCAN+U", "program": "dft", "energy_above_hull_meV_per_atom": 16, "magnetic_order": "antiferromagnetic"}, "notes_on_the_results": {"notes": ["Every transition is moved up by 0.82 eV, which makes the least direct gap 2.76 eV, as in HSE06. The band gap in HSE06 is 2.74 eV, and without phonons nothing is absorbed between the two.", "The transition across r²SCAN+U's least direct gap is forbidden or nearly so: its Kane energy 2|p|²/m is under 0.01 eV. The first transition at that point whose mean Kane energy is 1 eV or more lies 2.34 eV higher.", "Direct absorption that is under 1 per μm, but can still matter in a thick piece, begins at the least direct gap of 2.76 eV.", "Some polarisation reaches 1 per μm at 3.33 eV, and at 3.69 eV all of them do, a spread of 0.36 eV. The first polarisation lies along b and the last nearly perpendicular to the bc plane, 90° apart.", "Sunlight (AM1.5G) offers 3.7 mA/cm² above the band gap of 2.74 eV, of which a film 500 nm thick on a mirror, with no reflection at its front, absorbs 0.7. With only the radiative loss of a perfect absorber with that gap, a film's efficiency would be 1.6%."]}, "run_times": {"this_property": ["HSE06 single point with band energies (32 atoms, 3×3×3 k-mesh, bands at 8 k-points, spin-polarised): 2.4 min on 16 vCPUs (AMD EPYC).", "r²SCAN+U single point with independent-particle optics, 2 runs (32 atoms, 96 k-points, spin-polarised): 67 s (1 k-point for the optics, 85 empty bands) and 47 min (132 empty bands) on 16 vCPUs (AMD EPYC).", "Together these used 14 vCPU-hours."]}}